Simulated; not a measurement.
{"formula": "La5RhGa2", "space_group": "Pbam", "property": "optical response and colour of a metal", "method": {"name": "r²SCAN", "program": "dft", "known_error": "In our tests on 21 metals, its reflectance near 633 nm missed the measured one by 4 percentage points in the median, but by 19 to 28 in copper, TiN and AuAl₂, and in an earlier test by 38 in VN."}, "notes": ["The spectrum is that of independent particles, without local fields or spin–orbit coupling. The free electrons' damping isn't calculated, but taken as 0.1 eV. The transitions between bands are smeared by 0.1 eV, and their lifetimes, which would smooth peaks and dips, are left out.", "A reflectance is a flat surface's at normal incidence, and the colour is that of its mirror reflection in daylight. They and ε are means over polarisations. The film is free-standing and has that mean ε, and the sunlight is AM1.5G. The sphere is far smaller than the wavelength, and a value for a range is a mean over photon energy.", "r²SCAN misplaces the f levels of La, so the transitions from or to them are unreliable.", "The lowest plasmon is taken as the first energy at which ε₁ rises through zero with an ε₂ under 2, or under 5 if that zero is sharp. The strongest peak of energy loss can lie far higher. Over 8 eV ε₁ often grazes zero, so the plasmon can be many eV wide, and another zero could have counted. Its energy hasn't been tested against measurement."], "structure": {"cell": {"a": 8.054, "b": 12.255, "c": 4.802}, "sites": [["La", "2a", 0, 0, 0], ["La", "4g", 0.1409, 0.2961, 0], ["La", "4h", 0.1889, 0.5773, 0.5], ["Rh", "2c", 0, 0.5, 0], ["Ga", "4h", 0.0747, 0.8329, 0.5]], "relaxed_in": "r²SCAN", "starting_structure": "a calculated one from the Alexandria database"}, "values": {"unscreened_plasma_energy_of_free_electrons_eV": 1.95, "least_unscreened_plasma_energy_over_polarisations_eV": 1.86, "polarisation_of_plasmon_and_onset": "none, as they are those of the mean ε", "lowest_plasmon_eV": 11.79, "interband_onset_eV": null, "reflectance_percent": {"450 nm": 53, "550 nm": 57, "633 nm": 57, "650 nm": 57}, "permittivity_at_633_nm": {"ε1": -3.0, "ε2": 20}, "interband_ε2": {"0.5 eV": 75, "0.75 eV": 57, "1 eV": 38, "1.25 eV": 31, "1.5 eV": 23, "2 eV": 20, "3 eV": 9.4, "5 eV": 7.0}, "plasmonic_quality_−ε1/ε2_at_633_nm": 0.15, "colour_CIELAB": {"L*": 80, "a*": -2, "b*": 4, "C*": 4}, "sunlight_absorbed_by_an_opaque_piece_percent": 41, "daylight_through_a_10_nm_film_percent": 25, "width_of_hyperbolic_range_eV": 0.0, "absorption_of_a_small_sphere_in_water_um2_per_um3": {"400 to 700 nm": 19, "700 to 1350 nm": 5.3}, "mean_interband_ε2_from_800_to_2500_nm": 43}, "ground_state": {"method": "r²SCAN", "program": "dft", "energy_above_hull_meV_per_atom": 6, "magnetic_order": "none"}, "notes_on_the_results": {"notes": ["The free electrons' plasma energy is 1.95 eV (1.9 along a, 2.0 along b and 2.0 along c). The mean ε₁ first rises through zero at 0.12 eV, but with an ε₂ of 285 that is too damped to count as a plasmon. The lowest zero that is sharp, or has little loss, is the plasmon at 11.79 eV.", "The mean ε₂ of the transitions between bands is already over 1 at 0.3 eV, the lowest energy that is looked at, so no onset is given. A clear window, in which it stays under 1 just above the plasmon, is looked for only where the plasmon lies under 5 eV.", "At 633 nm, depending on the polarisation, it reflects 60% along a, 57% along b and 54% along c, a contrast of 6 points.", "The absorption of a small sphere of it in water has no strong, clear peak between 0.5 and 5 eV, but rises to 73 μm² per μm³ by 5 eV. The sphere's plasmon needs ε₁ near −3.5 and a small ε₂.", "From 0.59 eV to 1.39 eV, ε₁ is negative for one polarisation and positive for another, and that is the widest of several such stretches. But to count as hyperbolic it has to be larger in size than ε₂ in both, and no such range is 0.05 eV wide. Within that stretch it comes nearest at 0.84 eV, where ε is 13 + 38i along a, −22 + 64i along b and −9.8 + 45i along c."]}, "run_times": {"this_property": ["r²SCAN single point with independent-particle optics (16 atoms, 144 k-points, 72-point k-mesh for the optics, 358 bands, k·p interpolation between the k-points): 2.0 min on 16 vCPUs (AMD EPYC)."]}}